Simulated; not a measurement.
{"formula": "YAlO3", "space_group": "Pnma", "property": "a first look at the mean thermal expansion and, from orthorhombic up, each axis's", "method": {"name": "quasi-harmonic phonons in a learned potential, starting from the crystal as relaxed in r²SCAN", "program": "the learned potential PET-MAD", "settings": {"potential": "PET-MAD"}, "run_in": "PET-MAD", "by_quantity": ["bulk modulus: PET-MAD, Reuss's bound at 300 K, on a structure that the potential relaxed and DFT didn't", "Grüneisen parameter: PET-MAD, quasi-harmonic to first order, on a structure that the potential relaxed and DFT didn't, at 300 K", "heat capacity: PET-MAD, quasi-harmonic to first order, at constant pressure, on a structure that the potential relaxed and DFT didn't, at 300 K", "linear thermal expansion: PET-MAD, quasi-harmonic to first order, on a structure that the potential relaxed and DFT didn't, at 300 K; a mean over directions", "mean linear thermal expansion: PET-MAD, quasi-harmonic to first order, on a structure that the potential relaxed and DFT didn't; a mean over directions"], "in_general": "The potential, not DFT, relaxes the crystal, whose phonons are calculated with it pulled and pushed. Grüneisen's relation gives the expansion, at the volume of 0 K. A potential's phonons can change erratically with strain. Which axis expands most is often wrong. The potential gives the forces and stresses. Our own scripts relax the crystal and take its compliance and force constants by finite differences, phonopy interpolates those, and the scripts sum over the modes.", "caveats": ["The phonons are on a dense mesh, with the crystal pulled and pushed a little. The axes are those of its cell in Pnma, with a = 5.32, b = 7.39 and c = 5.18 Å. The values along them are very unsure: the length of our pulls alone can part two equivalent directions by 10 × 10⁻⁶/K, as it did when hcp Zr was treated as orthorhombic. It leaves out electrons, spins, defects, melting and other changes of phase, and any anharmonicity beyond the modes' shift with strain.", "This first-order formula was chosen here over the full quasi-harmonic one because it matched measured expansions better, and this crystal may have been among those compared."]}, "values": {"mean_linear_thermal_expansion_at_300_K_by_a_learned_potential_in_10⁻⁶/K": 7.5, "mean_linear_thermal_expansion_from_300_to_1000_K_by_a_learned_potential_in_10⁻⁶/K": 9.3, "mean_Grüneisen_parameter_at_300_K_by_a_learned_potential": 1.47, "thermal_pressure_coefficient_at_300_K_by_a_learned_potential_in_MPa/K": 4.33, "Reuss_bulk_modulus_at_300_K_by_a_learned_potential_in_GPa": "191.1 (and 198.8 at 0 K without vibrations)", "heat_capacity_at_constant_pressure_at_300_K_by_a_learned_potential_in_J/(K·mol_of_atoms)": 18.4, "thermal_expansion_along_a_at_300_K_by_a_learned_potential_in_10⁻⁶/K": 5.4, "thermal_expansion_along_b_at_300_K_by_a_learned_potential_in_10⁻⁶/K": 8.3, "thermal_expansion_along_c_at_300_K_by_a_learned_potential_in_10⁻⁶/K": 8.8}, "structure": {"cell": {"a": 5.326, "b": 7.378, "c": 5.18}, "sites": [["Y", "4c", 0.0528, 0.25, 0.4879], ["Al", "4a", 0, 0, 0], ["O", "4c", 0.4783, 0.25, 0.584], ["O", "8d", 0.2066, 0.5443, 0.7063]], "relaxed_in": "r²SCAN", "starting_structure": "a calculated one from the Materials Project"}, "notes_on_the_results": {"notes": ["Thermal expansion, quasi-harmonic to first order, in the learned potential PET-MAD, which learned r²SCAN. The potential itself relaxed the crystal, to 10.19 Å³ per atom, and every value here is for that structure, which DFT didn't relax. The phonons are on a dense mesh, with the crystal pulled and pushed a little. The axes are those of its cell in Pnma, with a = 5.32, b = 7.39 and c = 5.18 Å. The values along them are very unsure: the length of our pulls alone can part two equivalent directions by 10 × 10⁻⁶/K, as it did when hcp Zr was treated as orthorhombic. It leaves out electrons, spins, defects, melting and other changes of phase, and any anharmonicity beyond the modes' shift with strain.", "At 300 K the mean linear coefficient is 7.5 × 10⁻⁶/K: 5.4 along a, 8.3 along b and 8.8 along c. The mean coefficient is 2.2 at 100 K, 5.5 at 200 K, 8.5 at 400 K, 9.1 at 500 K, 9.6 at 700 K, 10.0 at 1000 K and 10.1 at 1300 K, and averages 9.3 from 300 to 1000 K. The modes and the stiffness are kept as at 0 K, so a real crystal's coefficient usually rises further when hot.", "At 300 K the coefficient is the mean Grüneisen parameter, 1.47, times the heat capacity, 2.94 J/(K cm³), over three times the bulk modulus, 193.3 GPa by Reuss's bound, all at the volume that zero-point motion gives at 0 K. The first two multiply to the thermal pressure coefficient, by which the pressure rises at fixed volume: 4.33 MPa/K.", "The lowest third of the modes, at 199 cm⁻¹ on average and with 55% of their kinetic energy on Y, have a Grüneisen parameter of 1.41, and add 3.0 × 10⁻⁶/K to the mean coefficient. For the middle third (404 cm⁻¹, 64% on O) those are 1.47 and 2.5, and for the highest (594 cm⁻¹, 81% on O) 1.58 and 1.9.", "If the cell were held, the thermal pressure would grow by 3.68 along a, 4.59 along b and 4.95 along c, in MPa/K. The compliances that turn that into strain, at the volume of 0 K, are S₁₁ = 4.12, S₂₂ = 3.86, S₃₃ = 3.31, S₁₂ = −1.24, S₁₃ = −0.83 and S₂₃ = −0.98 per TPa.", "Zero-point motion changes the static crystal's volume by +0.89%, and warming to 300 K by a further +0.34%. That takes the bulk modulus from the static crystal's 198.8 GPa to 191.1. The heat capacity at 300 K is 18.2 J/(K·mol of atoms) at constant volume, and 18.4 at constant pressure."]}, "run_times": {"this_calculation": ["The learned potential PET-MAD, relaxation (20 atoms): 15 s on 4 vCPUs (Intel Xeon).", "The learned potential PET-MAD, relaxation, and quasi-harmonic phonons in supercells (20-atom unit cell): 6.5 min on 4 vCPUs (AMD EPYC).", "Together these used 27 vCPU-minutes."]}}